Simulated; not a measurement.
{"material": "NbIr₃ on AlGaN₂(000-1)", "family": "contacts to nitride semiconductors", "design": {"semiconductor": "AlGaN2", "face": "(000-1)", "contact": "NbIr3"}, "name": "NbIr₃ on AlGaN₂(000-1)", "semiconductor": "AlGaN2", "semiconductor_face": "(000-1)", "contact": "NbIr3", "contact_structure": "relaxed from COD 1538111", "contact_space_group": "Pm-3m", "spin": "none, so any magnetic order is left out", "terminating_element": null, "segregated_element": null, "method": "Periodic cells of alternating semiconductor and contact, each with two interfaces and its own orientation of the contact, which takes the strain. The learned potential PET-MAD chose each cell's endings and arrangement. Our DFT code then relaxed all but the semiconductor's middle in r²SCAN (PAW, 480 eV). A barrier joins r²SCAN's Fermi level to the bulk's HSE06 band edges through the electrostatic potential in that middle, with spin–orbit coupling in the valence edge. It is the named face's, and the interface energy is the mean of that face's and the opposite one's. The interface energy is against the bulk semiconductor and the strained contact, whose strain energy is the learned potential's, at the chemical potentials given, which are in the middle of any range that is left free, and against the pure element for any added atoms. That with no reservoir has each cell at the potentials that favour it least, of those that the two crystals allow with the difference between the two mixed elements held as given. A relaxation has settled once its forces are under 0.12 eV/Å and the next step promises under 0.03 eV, or once they are under 0.35 eV/Å and two steps have gained under 0.03 eV.", "check_against_measurements": {"summary": "This method failed its comparison with measurements on such contacts. Against published electron barriers of 13 contacts on GaN and AlN, it was 1.16 eV off (root mean square), though studies of n-type and p-type layers differ by more than that among themselves. Within one study, the difference between two contacts was 1.00 eV off, which is worse than the 0.42 eV of predicting none. AlGaN₂, BN, most compounds and interface energies are unchecked. That comparison came before the search was made to favour stoichiometric faces, and a rerun of most of its cases was still worse than predicting none. The calculated gaps of GaN and AlN are 3.15 and 5.61 eV, against a measured 3.43 (Liu et al., MRS Proceedings) and 6.02 (Physical Review B 82, 075208, 2010). So these values are this method's, and aren't known to be a real contact's.", "properties": {}}, "notes": ["with one cell, the barrier is that of the arrangement found, and another search could give a different one", "across this face the ordered alloy is a stack of pure planes, and each face is tried with only three of its four endings, so which parent compound's layer the contact meets, and a surplus of up to a plane, needn't be a preference", "on this polar face the barrier is rough, as the potential's slope in the semiconductor's middle is followed in a straight line to the face", "every interface is clean and at 0 K; the search lets the outer 3 to 4 Å of each crystal mix, which for a reactive metal can take up most or all of the contact, as that may be only 11 Å thick", "the search is short and can miss the lowest arrangement, and the barriers have no image lowering or band bending", "the k-mesh is shifted to leave out the zone's centre, so states at a band's very edge aren't sampled; a negative barrier means that the Fermi level lies in the band, and its size is rough", "VASP supplied the band edges' small steps from the k-mesh to the true extrema, and the spin–orbit shift", "the two mixed elements' chemical potentials differ as the energies of formation of AlN and GaN do, or as nearly as the contact allows", "in choosing the cells, any more or less N than a stoichiometric face has was priced at whichever end of the semiconductor's range of chemical potentials favours it least", "AlGaN₂ is an ordered crystal, which stands for the alloy with equal parts", "the search could add or remove outer atoms, so the element that meets the contact needn't be the one that usually ends this face"], "electron_barrier_eV": 1.45, "hole_barrier_eV": 2.73, "hse06_band_gap_eV": 4.18, "interface_energy_J_per_m2": 2.1, "interface_energy_with_no_reservoir_J_per_m2": 2.1, "values_are": "means over the cells", "cells_without_a_result": 0, "barrier_standard_error_eV": 0.27, "barrier_standard_error_is": "from the 0.27 eV by which such a contact's cells usually scatter", "chemical_potentials_against_the_elements_eV": {"Al": -2.6, "Ga": -0.65, "N": -0.65, "Nb": -1.35, "Ir": -0.45}, "cells": [{"contact_face": "(111)", "contact_strains_percent": [-1.2, -1.2], "area_angstrom2": 25.7, "formula": "Al12Ga12Ir18N24Nb6", "electron_barrier_eV": 1.45, "hole_barrier_eV": 2.73, "interface_energy_J_per_m2": 2.1, "rough_electron_barrier_at_the_opposite_face_eV": 2.8, "k_mesh": [6, 6, 1], "largest_force_eV_per_angstrom": 0.076, "relaxation_settled": true, "thickest_mixed_layer_angstrom": 0.0, "contact_atoms": 24, "contact_atoms_over_3.6_angstrom_from_the_semiconductors": 16, "structure_from_the_learned_potential": {"lattice_angstrom": [[4.718, 2.724, 0.0], [-4.718, 2.724, 0.0], [1.567, -0.902, 34.192]], "species": ["Nb", "Ir", "Ir", "Ir", "Ir", "Ir", "Ir", "Nb", "N", "Ga", "Ga", "Ga", "N", "N", "Al", "Al", "Al", "N", "N", "N", "Ga", "Ga", "Ga", "N", "N", "N", "Al", "Al", "Al", "N", "N", "N", "Ga", "Ga", "Ga", "N", "N", "N", "Al", "Al", "Al", "N", "N", "N", "Ga", "Ga", "Ga", "N", "N", "N", "Al", "Al", "Al", "N", "N", "N", "Nb", "Ir", "Ir", "Ir", "Ir", "Ir", "Ir", "Nb", "Nb", "Ir", "Ir", "Ir", "Nb", "Ir", "Ir", "Ir"], "cartesian_positions_angstrom": [[0.002, 0.001, -12.619], [0.012, 2.724, -12.656], [2.357, 1.363, -12.655], [-2.355, 1.351, -12.656], [-0.764, 4.081, -10.437], [-0.797, 1.348, -10.435], [-3.148, 2.738, -10.436], [1.576, 2.722, -10.425], [1.572, 2.723, -7.371], [-1.521, 0.918, -7.981], [-0.034, 3.67, -7.983], [-3.163, 3.582, -7.982], [-1.573, 2.724, -7.26], [0.0, -0.001, -7.214], [-1.572, 2.723, -5.374], [0.001, -0.001, -5.351], [1.574, 2.723, -5.413], [-3.142, 3.641, -4.808], [-1.582, 0.904, -4.808], [0.007, 3.622, -4.808], [-3.145, 3.632, -2.846], [-1.573, 0.908, -2.846], [0.0, 3.632, -2.846], [-1.573, 2.724, -2.178], [0.0, 0.0, -2.178], [1.573, 2.724, -2.178], [-1.573, 2.724, -0.286], [0.0, 0.0, -0.286], [1.573, 2.724, -0.286], [-3.145, 3.632, 0.286], [-1.573, 0.908, 0.286], [0.0, 3.632, 0.286], [-3.145, 3.632, 2.252], [-1.573, 0.908, 2.252], [0.0, 3.632, 2.252], [-1.573, 2.724, 2.919], [0.0, 0.0, 2.919], [1.573, 2.724, 2.919], [-1.572, 2.724, 4.803], [0.002, -0.0, 4.803], [1.574, 2.726, 4.803], [-3.146, 3.634, 5.395], [-1.57, 0.908, 5.395], [-0.001, 3.63, 5.395], [0.001, 3.627, 7.341], [-1.567, 0.913, 7.34], [1.568, 0.912, 7.341], [-0.002, 5.438, 8.028], [1.584, 2.73, 8.029], [-1.582, 2.732, 8.03], [-0.001, 5.38, 9.899], [1.636, 2.759, 9.9], [-1.63, 2.762, 9.901], [0.009, 3.558, 10.488], [1.504, 0.94, 10.491], [-1.509, 0.952, 10.491], [0.006, 1.814, 12.129], [-2.434, 3.227, 12.572], [-0.001, 4.444, 12.571], [2.443, 3.22, 12.573], [-0.823, 3.135, 14.725], [1.557, 1.87, 14.724], [-0.728, 0.44, 14.723], [1.574, 4.541, 14.722], [-1.574, 4.543, 16.969], [-3.935, 3.183, 17.016], [-1.568, 1.818, 17.016], [0.785, 3.175, 17.017], [-0.001, 1.818, 19.228], [2.365, 3.183, 19.268], [-0.001, 4.534, 19.268], [-2.364, 3.184, 19.269]]}, "structure_relaxed_in_r2scan": {"lattice_angstrom": [[4.718, 2.724, 0.0], [-4.718, 2.724, 0.0], [1.596, -0.894, 34.153]], "species": ["Nb", "Ir", "Ir", "Ir", "Ir", "Ir", "Ir", "Nb", "N", "Ga", "Ga", "Ga", "N", "N", "Al", "Al", "Al", "N", "N", "N", "Ga", "Ga", "Ga", "N", "N", "N", "Al", "Al", "Al", "N", "N", "N", "Ga", "Ga", "Ga", "N", "N", "N", "Al", "Al", "Al", "N", "N", "N", "Ga", "Ga", "Ga", "N", "N", "N", "Al", "Al", "Al", "N", "N", "N", "Nb", "Ir", "Ir", "Ir", "Ir", "Ir", "Ir", "Nb", "Nb", "Ir", "Ir", "Ir", "Nb", "Ir", "Ir", "Ir"], "cartesian_positions_angstrom": [[-0.025, -0.008, -12.53], [-0.014, 2.716, -12.663], [2.334, 1.36, -12.665], [-2.385, 1.35, -12.667], [-0.79, 4.057, -10.417], [-0.837, 1.355, -10.419], [-3.161, 2.742, -10.419], [1.559, 2.716, -10.425], [1.574, 2.725, -7.374], [-1.516, 0.927, -7.982], [-0.04, 3.673, -7.982], [-3.153, 3.577, -7.982], [-1.57, 2.726, -7.239], [0.003, 0.002, -7.211], [-1.571, 2.725, -5.37], [0.002, 0.0, -5.357], [1.574, 2.725, -5.428], [-3.142, 3.645, -4.799], [-1.582, 0.905, -4.799], [0.011, 3.624, -4.799], [-3.145, 3.632, -2.846], [-1.573, 0.908, -2.846], [0.0, 3.632, -2.846], [-1.573, 2.724, -2.178], [0.0, 0.0, -2.178], [1.573, 2.724, -2.178], [-1.573, 2.724, -0.286], [0.0, 0.0, -0.286], [1.573, 2.724, -0.286], [-3.145, 3.632, 0.286], [-1.573, 0.908, 0.286], [0.0, 3.632, 0.286], [-3.145, 3.632, 2.252], [-1.573, 0.908, 2.252], [0.0, 3.632, 2.252], [-1.573, 2.724, 2.919], [0.0, 0.0, 2.919], [1.573, 2.724, 2.919], [-1.573, 2.724, 4.808], [0.0, -0.001, 4.809], [1.573, 2.724, 4.808], [-3.146, 3.632, 5.389], [-1.572, 0.908, 5.389], [-0.0, 3.63, 5.389], [0.0, 3.626, 7.346], [-1.57, 0.91, 7.347], [1.569, 0.909, 7.347], [-0.001, 5.44, 8.013], [1.578, 2.726, 8.014], [-1.578, 2.727, 8.014], [-0.002, 5.384, 9.903], [1.627, 2.752, 9.906], [-1.626, 2.755, 9.905], [0.006, 3.573, 10.468], [1.518, 0.929, 10.467], [-1.525, 0.941, 10.466], [0.0, 1.813, 12.168], [-2.429, 3.228, 12.553], [-0.008, 4.454, 12.55], [2.434, 3.22, 12.549], [-0.812, 3.158, 14.72], [1.57, 1.858, 14.717], [-0.745, 0.452, 14.713], [1.574, 4.545, 14.675], [-1.572, 4.547, 16.983], [-3.932, 3.186, 16.985], [-1.57, 1.823, 16.981], [0.787, 3.185, 16.985], [0.004, 1.823, 19.2], [2.361, 3.193, 19.246], [0.005, 4.545, 19.248], [-2.362, 3.183, 19.245]]}}], "run_times": ["structure search with the learned potential PET-MAD, 2 runs (72 to 125 atoms): 317 to 710 s each on 16 vCPUs (AMD EPYC, Intel Xeon).", "r²SCAN relaxation in our DFT code (72 atoms): 178 s on 16 vCPUs (Intel Xeon).", "r²SCAN single point in our DFT code (72 atoms): 324 s on 16 vCPUs (Intel Xeon)."]}